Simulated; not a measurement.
{"formula": "MnPtSi", "space_group": "Pnma", "property": "electric field gradients and quadrupole couplings", "method": {"name": "r²SCAN", "program": "dft", "known_error": "These runs use the DFT code's usual PAW data, as the ground state did."}, "notes": ["The gradients are for atoms at rest. Vzz is the tensor's principal value of largest size. A coupling is the size of eQVzz/h, for the isotope's tabulated quadrupole moment Q (Stone, IAEA, INDC(NDS)-0833, 2021).", "Spin–orbit coupling is left out, which can move the gradients at and beside Pt. In our tests it moved some heavy elements' by next to nothing, and Bi's in Bi₂Se₃ by over half.", "We haven't compared a gradient at Pt with measurement, so the known error doesn't cover it.", "The gradients are those of the magnetic state, whose order, uneven filling of the orbitals or slight distortion can give a site a gradient or an asymmetry that the structure's symmetry forbids. Where it makes a site's atoms differ, the largest is given. An NQR line leaves out the hyperfine field of that order, which would split it.", "The remaining notes are on the crystal's structure and ground state.", "r²SCAN can give a metal moments that are too large, or that the real one lacks, and can choose the wrong order.", "r²SCAN's large moments on Mn made several metals' volumes over 5% too large in our tests."], "caution": "Some of these results are doubtful; see the notes after them.", "values": {"sites": {"Mn": {"Vzz_1e21_V_per_m2": -1.32, "asymmetry": 0.2, "isotope": "55Mn", "quadrupole_coupling_size_MHz": 10.6, "highest_NQR_line_MHz": 3.14}, "Pt": {"Vzz_1e21_V_per_m2": -6.65, "asymmetry": 0.67, "Vzz_axis": "at 35° to its shortest bond (to Si)"}, "Si": {"Vzz_1e21_V_per_m2": 1.41, "asymmetry": 0.66}}}, "structure": {"cell": {"a": 6.271, "b": 3.808, "c": 7.28}, "sites": [["Mn", "4c", 0.027, 0.25, 0.1678], ["Pt", "4c", 0.1558, 0.25, 0.5666], ["Si", "4c", 0.2631, 0.25, 0.8761]], "relaxed_in": "r²SCAN", "starting_structure": "a calculated one from the Open Quantum Materials Database"}, "ground_state": {"method": "r²SCAN", "program": "dft", "energy_above_hull_meV_per_atom": 0, "magnetic_order": "ferromagnetic"}, "notes_on_the_results": {"notes": ["By Löwdin's projections in the DFT code, Pt's d orbitals hold 9.02 electrons, and dxy + dx²−y² − (dxz + dyz)/2 − dz² is +0.04, with z along the axis of Vzz. These counts move charge from anions to cations, so they compare only between sites with like neighbours, and to about 0.03 electron. A positive imbalance makes Vzz more positive, but uneven p orbitals, which aren't counted, often outweigh it.", "The gradient at Pt is what is left of large parts that cancel.", "At Mn and Si, a coarser mesh of k-points may change the gradient by up to a quarter, or by 0.04 × 10²¹ V/m² where it is small."]}, "run_times": {"this_property": ["r²SCAN single point with electric field gradients (12 atoms, 1,092 k-points, spin-polarised): 51 s on 16 vCPUs (Intel Xeon).", "r²SCAN single point with electric field gradients on a coarser k-mesh as a check (12 atoms, 500 k-points, spin-polarised): 2.4 min on 4 vCPUs (Intel Xeon).", "r²SCAN single point (12 atoms, 540 k-points, spin-polarised): 47 s on 16 vCPUs (AMD EPYC).", "Together these used 36 vCPU-minutes."]}}